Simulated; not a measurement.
{"formula": "Hf2CuZn16", "space_group": "R3m", "property": "relaxed structure and formation energy", "method": {"name": "r²SCAN", "program": "dft", "known_error": "On alloys and other crystals with few anions or none in our tests, it missed measured formation enthalpies by 0.05 eV per atom and volumes by 1.5% on average. Its competing phases and elements may have used any of our builds. Put on one zero, their energies agreed within 0.13 meV per atom in nine of ten, but about one magnetic run in fifty ended in another state."}, "notes": ["A learned potential took the relaxation's first steps, and DFT finished it. No distortion of lower symmetry was looked for, except any that an order of spins or orbitals brings, so the crystal may be unstable against one.", "The values with spin–orbit coupling rest on a further run, with no atom moved. All the others leave it out.", "The hull is built from a list of measured and predicted phases of these elements, in the same method. Most of those were relaxed by a learned potential and then loosely by DFT, which in a few left the potential's cell as it was.", "In our tests the cohesive energies of 22 transition metals missed by 0.4 eV per atom on average, and a compound carries its elements' errors in proportion.", "The states at the Fermi level are averaged over about 0.1 eV.", "A label such as Hf1 counts that element's sites, in the structure's order.", "The formation energy is relative to hcp Hf, fcc Cu and hcp Zn.", "Our list of phases has no other structure of this formula, so none was compared."], "structure": {"cell": {"a": 8.634, "c": 12.735}, "sites": [["Hf", "3a", 0, 0, 0], ["Hf", "3a", 0, 0, 0.3352], ["Cu", "3a", 0, 0, 0.5655], ["Zn", "3a", 0, 0, 0.7668], ["Zn", "9b", 0.1623, 0.8377, 0.15], ["Zn", "9b", 0.1639, 0.8361, 0.4995], ["Zn", "9b", 0.1728, 0.8272, 0.8498], ["Zn", "18c", 0.0341, 0.3674, 0.3326]], "relaxed_in": "r²SCAN", "before_relaxation": {"source": "a calculated one from the Alexandria database", "space_group": "R3m", "cell": {"a": 8.752, "c": 12.961}, "sites": [["Hf", "3a", 0, 0, 0], ["Hf", "3a", 0, 0, 0.3371], ["Cu", "3a", 0, 0, 0.5651], ["Zn", "3a", 0, 0, 0.7675], ["Zn", "9b", 0.1631, 0.8369, 0.1492], ["Zn", "9b", 0.1649, 0.8351, 0.5005], ["Zn", "9b", 0.1747, 0.8253, 0.8508], ["Zn", "18c", 0.0329, 0.3661, 0.3332]]}}, "values": {"formation_energy_eV_per_atom": -0.133, "energy_above_hull_meV_per_atom": 23, "cohesive_energy_eV_per_atom": 2.25, "band_gap_eV": 0.0, "states_at_fermi_level_per_eV_per_atom": 0.2, "unenhanced_sommerfeld_coefficient_mJ_per_K2_per_mol_of_atoms": 0.48, "density_g_per_cm3": 8.89, "volume_Å3_per_atom": 14.42, "magnetic_order": "none", "formation_energy_with_spin_orbit_eV_per_atom": -0.131, "band_gap_with_spin_orbit_eV": 0.0, "states_at_fermi_level_with_spin_orbit_per_eV_per_atom": 0.2, "dimensions_of_bonding": 3, "is_polar": true, "nearest_neighbours_Å": {"Zn–Zn": 2.45, "Cu–Zn": 2.56, "Hf–Cu": 2.93, "Hf–Zn": 2.97}, "neighbours": {"Hf1": "19 Zn at 2.97 to 3.35 Å", "Hf2": "1 Cu at 2.93 Å and 18 Zn at 3.04 to 3.38 Å", "Cu": "13 Zn at 2.56 to 2.88 Å and 1 Hf at 2.93 Å", "Zn1": "1 Cu at 2.56 Å, 12 Zn (3 at 2.67, 3 at 2.79 and 6 at 2.89 Å) and 1 Hf at 2.97 Å", "Zn2": "8 Zn at 2.45 to 2.68 Å, 1 Cu at 2.76 Å and 3 Hf (1 at 3.09, 1 at 3.18 and 1 at 3.38 Å)", "Zn3": "9 Zn at 2.49 to 2.67 Å, 1 Cu at 2.59 Å and 2 Hf at 3.22 and 3.31 Å [icosahedron]", "Zn4": "9 Zn at 2.45 to 2.79 Å and 3 Hf (1 at 3.08, 1 at 3.21 and 1 at 3.35 Å)", "Zn5": "9 Zn at 2.49 to 2.89 Å, 1 Cu at 2.88 Å and 2 Hf at 3.04 Å"}, "lowest_mixture_of_other_formulas": [{"formula": "Hf5Zn39", "space_group": "C2/m", "share_of_atoms": 0.786, "formation_energy_eV_per_atom": -0.155, "structure_is_by_analogy": true}, {"formula": "Cu5Zn8", "space_group": "I-43m", "share_of_atoms": 0.137, "formation_energy_eV_per_atom": -0.126, "structure_is_from": "the Materials Project"}, {"formula": "Hf6Zn23", "space_group": "Fm-3m", "share_of_atoms": 0.077, "formation_energy_eV_per_atom": -0.219, "structure_is_from": "Alexandria"}], "energy_above_that_mixture_meV_per_atom": 23}, "notes_on_the_results": {"notes": ["No lower state came from starting with parallel or opposed spins."]}, "run_times": {"relaxation_and_ground_state": ["The learned potential PET-MAD, first guess at the structure, which DFT may not use (19 atoms): 15 s on 4 vCPUs (AMD EPYC).", "r²SCAN single point, 7 runs (19 atoms): from 32 s (128 k-points, light settings) to 73 s (112 k-points, spin-polarised, light settings) on 4 vCPUs (Intel Xeon), summing to 6.4 min.", "r²SCAN single point, 5 runs: from 20 s (19 atoms, 400 k-points) to 91 s (38 atoms, 56 k-points, spin-polarised, light settings) on 16 vCPUs, summing to 3.9 min.", "r²SCAN relaxation (19 atoms, 175 k-points, 4 steps): 18 s on 16 vCPUs (AMD EPYC).", "r²SCAN single point with band energies (19 atoms, 175 k-points, bands at 98 k-points): 25 s on 16 vCPUs (AMD EPYC).", "r²SCAN single point with density of states (19 atoms, 80 k-points, 640-point k-mesh for the density of states): 15 s on 16 vCPUs (AMD EPYC).", "r²SCAN+SOC single point with density of states (19 atoms, 80 k-points, 640-point k-mesh for the density of states): 62 s on 16 vCPUs (AMD EPYC).", "Together these used 2.0 vCPU-hours."]}}